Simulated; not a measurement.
{"step": "TiCp(NH)Cl3* → Ti(HCl)CpNCl2*", "abbreviations": {"Cp": "cyclopentadienyl, C5H5"}, "face": "TiN(100)", "about": "Part of a network of reactions for the thermal atomic layer deposition of TiN on itself. The slab was cut from the crystal at rev-vdW-DF2's lattice (a = 4.230 Å), and is 6.4 Å thick, with its lowest 50% of atoms held and N and Ti outermost. In rev-vdW-DF2 it had the lowest surface energy of 6 endings with the film's own formula, of 6 low-index faces that aren't polar, each in its smallest cell. In rev-vdW-DF2's tests of this slab with Cl, CO and an adatom, a finer k-mesh than the energies' moved an energy of adsorption by up to 0.03 eV (1.4%), a wider cell (where the site was the same) by 0.010 eV (0.5%), and more held layers by 0.12 eV (6.2%), where the percentages are of those energies' mean size. Its low work function can bring the program's warning of density in the vacuum, but 7.5 Å more vacuum moved the energies of NH₃, NH₂ and Br by under 0.001 eV (0.1% of their binding). Vibrations are taken on a rigid slab, so by the reduced mass the stretch of a bond to one of its N, other than H's, can be a quarter or more too low.", "method": "Plane-wave PAW DFT in our DFT code. rev-vdW-DF2 made the structures and vibrations, from starts that learned potentials proposed, and r²SCAN+rVV10, optB88-vdW and RPBE are single points on those structures. optB88-vdW is close kin to rev-vdW-DF2, so their agreement shows little, and RPBE has no dispersion, so it binds large fragments too weakly. A star marks what is adsorbed. Each fragment is alone in its cell on a clean face, where a film that grows is crowded and rough. Energies are electronic, with no zero-point energy unless they say so. The slab is Ti60N60, with its lowest 60 atoms held, in a cell of 1.34 nm² by 25 Å, with a dipole correction. Its k-mesh is 2×2 shifted for structures and 2×2 shifted for energies, which are extrapolated from a Gaussian smearing of 0.2 eV. Each energy had a search for lower electronic states. rev-vdW-DF2's also tested for a magnet, and the other methods have spin only where it found one. Reactants and products are each at their lowest found, and apart, from runs that aren't among those timed here.", "search": "The learned potential PET-MAD began 36 scans and 80 guesses with the bonds half made, and refined the lowest.", "known_errors": ["Against 9 binding energies of H, O and small molecules on Ru, Rh and Ir, derived from measurements, the mean absolute error was 0.33 eV (29% of the mean size) in rev-vdW-DF2, 0.49 (43%) in r²SCAN+rVV10, 0.33 (29%) in optB88-vdW and 0.29 (25%) in RPBE. In rev-vdW-DF2, all of them were too strong. RPBE's error is mostly that of NH₃ and two alkanes, which it binds too weakly or not at all. In rev-vdW-DF2, 7 differences between them of over 0.2 eV (0.61 on average) were 25% off, and 100% had the right sign. So rev-vdW-DF2 missed our pass mark (0.2 eV and 25%, with differences under 50% off and 85% right in sign). Trends between faces are barely tested. No measured case had a halogen, a precursor or a large ligand, or was on Mo or a compound.", "In all 26 whole reactions that were checked against tabulated enthalpies (of metal halides, carbonyls and RuO₄), all four methods put the way from the gaseous precursor to the film too far uphill, by a mean 1.6 to 1.9 eV a molecule (47% to 57% of the mean size). Their spread doesn't show this error, and how it's shared among the steps is unknown.", "A random 162 steps were searched again on PET-MAD alone, about three times as hard and from another seed. In rev-vdW-DF2 its top was over 0.1 eV lower (about 14% of a typical barrier) in 24, and that much higher in 11. Only 10 of the lower ones were converged saddles that lead to the products, and those were at most 0.5 eV lower.", "As a test of the program alone, VASP made r²SCAN+rVV10 single points on the same structures for 1099 steps of smaller fragments without spin. Its barriers differed from our DFT code's by a mean 0.004 eV (0.6% of their mean size), and by at most 0.03."], "outcome": "Its barrier is unknown, which doesn't show that the step is slow. The search with the potential found no path from these reactants to these products.", "reaction_energy_eV": {"rev-vdW-DF2": 1.9, "r²SCAN+rVV10": 2.0, "optB88-vdW": 1.9, "RPBE": 2.28, "range": "0.38 eV, 19% of their mean size (0.10 eV without RPBE)", "signs": "agree"}, "run_times": ["a search for a fragment's poses with the learned potential PET-MAD (136 atoms): 1,203 s on 16 vCPUs (Intel Xeon).", "a search for a step's saddles with the learned potential PET-MAD (136 atoms): 5,626 s on 16 vCPUs (AMD EPYC)."]}